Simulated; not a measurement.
{"formula": "Ca2ZnAs2", "space_group": "Cmc2_1", "property": "orbital make-up of the electronic states", "method": {"name": "r²SCAN, with Löwdin's projections of the states", "program": "our DFT code", "known_error": "In our tests on 61 crystals, our DFT code and VASP agreed within 0.05 eV on a centre and 1 point on a share nine times in ten, but another choice of orbitals often changes a share by 10 to 60% of itself, and typically moves a centre by 0.1 eV, or by 0.3 for an early metal's d and 0.7 for a metal's p."}, "notes": ["Our DFT code projects the states on free atoms' orbitals, made orthogonal by Löwdin's method, and our own script averages over energy, so counts and shares are approximate.", "A shell's centre is the mean energy of the middle 80% of its filled states, over all its element's atoms, and its marks are the means around their 10% and 90% points. Its count includes its share of the bonds, so a formally empty shell has one too.", "In our tests against measurement (in arXiv:1505.05245 and arXiv:2007.11150), r²SCAN put the d states of Zn and Cd 1.6 to 3.2 eV too high.", "Energies are from the valence-band top, and states are counted down to −17 eV. A shell may have gaps between its marks, so its centre is a mean and needn't be a level. Weight in a distant band can pull a mark far out, and the centre too.", "The shares of the highest filled and the lowest empty state are means over any states that are degenerate with them. Those within 0.3 eV can differ, since a flatter band nearby can outweigh that state.", "The rest of the states lies in shells that aren't named, such as most elements' outer s, or in no orbital, as between the atoms. Most metals' empty p shells aren't projected on, so their neighbours' counts and shares take in part of that weight.", "The empty d shell of Ca is projected on for the shares, and not for the counts.", "The d shell of Ca is wide enough to take in part of the neighbours' states, so its weight in the filled states can be too high.", "The remaining notes are on the crystal's structure and ground state.", "The gap in r²SCAN is typically 20 to 30% too narrow, by our tests."], "caution": "The crystal's structure or ground state is in some doubt; see the notes after the results.", "structure": {"cell": {"a": 4.188, "b": 15.888, "c": 7.13}, "sites": [["Ca", "4a", 0, 0.0303, 0], ["Ca", "4a", 0, 0.2037, 0.3334], ["Zn", "4a", 0, 0.4063, 0.1542], ["As", "4a", 0, 0.1706, 0.7426], ["As", "4a", 0, 0.4361, 0.7914]], "relaxed_in": "r²SCAN", "starting_structure": "a calculated one, made by putting other elements into a structure from the Materials Project or the Crystallography Open Database and relaxing it with the learned potential PET-OMat"}, "values": {"filled_shells": {"Zn 3d": {"electrons_per_atom": 10.0, "centre_eV": -7.16, "lower_mark_eV": -7.3, "upper_mark_eV": -7.0}, "As 4s": {"electrons_per_atom": 1.8, "centre_eV": -10.37, "lower_mark_eV": -10.9, "upper_mark_eV": -7.6}, "As 4p": {"electrons_per_atom": 4.9, "centre_eV": -1.98, "lower_mark_eV": -4.2, "upper_mark_eV": -0.8}}, "shares_within_0.3_eV_of_the_valence_band_top_percent": {"As 4p": 84, "Ca 3d": 12, "Zn 3d": 2, "the rest": 2}, "shares_within_0.3_eV_of_the_conduction_band_bottom_percent": {"Ca 3d": 63, "As 4p": 10, "As 4s": 3, "Zn 3d": 1, "the rest": 24}, "shares_of_the_highest_filled_state_percent": {"As 4p": 89, "Ca 3d": 7, "Zn 3d": 2, "the rest": 1}, "shares_of_the_lowest_empty_state_percent": {"Ca 3d": 69, "As 4p": 7, "As 4s": 1, "Zn 3d": 1, "the rest": 22}}, "ground_state": {"method": "r²SCAN", "program": "our DFT code", "energy_above_hull_meV_per_atom": 0, "magnetic_order": "none"}, "notes_on_the_results": {"notes": ["The remaining notes are on the crystal's structure and ground state.", "Only estimates put some other structures of this formula higher, so one may still be lower. They rest partly on a stored DFT result in ABINIT's r²SCAN, shifted by a fit to the scale of our DFT code's r²SCAN, and partly on a structure that a learned potential relaxed, and DFT didn't."]}, "run_times": {"this_property": ["Our DFT code, r²SCAN single point with density of states, 2 runs (10 atoms, 144 k-points, 1,568-point k-mesh for the density of states): 45 to 55 s each on 16 vCPUs (AMD EPYC).", "Of these, the runs added for the analysis of the shells (methods run: r²SCAN) used 15 vCPU-minutes.", "Of these, the runs added for the analysis of the band edges (methods run: r²SCAN) used 12 vCPU-minutes.", "A calculation may also rest on runs that weren't added for it."]}}